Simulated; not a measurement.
{"formula": "K2ZrSi3O9", "space_group": "P6_3/m", "property": "point defect", "of": {"defect": "Tm on K's site"}, "method": {"name": "HSE06 supercell at one k-point, with the atoms held where r²SCAN left them after a search in PBEsol, and corrected for its size, with the 4f electrons of Tm held in the core, as many as Tm³⁺ has", "program": "VASP 6.6.1, with our DFT code for the band gap and the permittivities, and pydefect 0.10.1 for the correction", "known_error": "This sort of defect wasn't checked systematically, but donors' levels deeper than 0.1 eV were 0.3 eV from measured ones on average, and anion vacancies' 0.5 eV; any level at which the 4f shell of Tm gains or loses an electron is missing, and so is any charge that needs one."}, "notes": ["Charges from +2 to −2 were calculated, in a supercell of 90 atoms whose images lie 10.2 Å apart. There, at one mean-value k-point, away from Γ, VASP relaxed 20 defect structures with PBEsol, and then, with r²SCAN, the best at each charge that the defect held. A relaxation stops, often at its first step in the second functional, once it is predicted to gain under 4 meV more in the first or 8 meV in the second, and that gain is counted. One that runs out of steps may have up to 50 meV left. The size correction (after Kumagai and Oba) uses a static permittivity of 8.8 to 9.4 by axis.", "The remaining notes are on the crystal's structure and ground state.", "The gap in r²SCAN is typically 20 to 30% too narrow, by our tests."], "caution": "Some of these results are doubtful; see the notes after them.", "structure": {"cell": {"a": 6.927, "c": 10.242}, "sites": [["K", "4f", "1/3", "2/3", 0.0547], ["Zr", "2b", 0, 0, 0], ["Si", "6h", 0.3859, 0.1241, 0.25], ["O", "6h", 0.4841, 0.3949, 0.25], ["O", "12i", 0.0161, 0.7611, 0.6167]], "relaxed_in": "r²SCAN", "starting_structure": "a measured one from the Crystallography Open Database"}, "values": {"stable_charges": null, "transition_levels": null}, "ground_state": {"method": "r²SCAN", "program": "our DFT code", "energy_above_hull_meV_per_atom": 0, "magnetic_order": "none"}, "notes_on_the_results": {"notes": ["VASP then ran HSE06 on five of the defect's structures and on the perfect cell, with the atoms held. Those are the states that were stable in r²SCAN or might become so, and the hybrid hasn't tested any other charge. The valence-band top is the perfect cell's highest level, moved by r²SCAN's step from its k-point to the true top, and the gap of 6.7 eV is HSE06's by our DFT code.", "Its levels in HSE06 aren't settled, since not every run finished soundly.", "Counting from the valence-band top, the study from r²SCAN's energies, in the same gap, has (+2/+1) at 5.12 eV; (+1/0) at 5.96 eV; (0/−1) at 6.57 eV. Not all of that study's levels are settled.", "These further numbers aren't settled. By HSE06's own states, at +2, +1, 0 and −2, (+2/+1) lies 1.54 eV below the conduction-band bottom, and (+1/0) lies 0.77 eV below the conduction-band bottom."]}, "run_times": {"this_property": ["Our DFT code, r²SCAN single point (30 atoms, 48 k-points): 14 s on 4 vCPUs (Intel Xeon 6975P-C).", "Our DFT code, HSE06 single point with band energies (30 atoms, 18 k-points, bands at 1 k-point): 97 s on 16 vCPUs (Intel Xeon).", "Our DFT code, r²SCAN single point with band energies (30 atoms, 75 k-points, bands at 4 k-points): 9 s on 16 vCPUs (Intel Xeon).", "Our DFT code, r²SCAN DFPT Γ-point phonons, permittivity and Born charges with their ground state (30 atoms, 48 k-points, further k-points of its own for the field's response): 2.6 min on 16 vCPUs (Intel Xeon).", "pydefect, finite-size charge corrections, 23 runs: 2 to 3 s each on 4 vCPUs (AMD EPYC), summing to 55 s.", "Its runs, timed or not, include those on the perfect crystal, and the semilocal search for the defect's structures."]}}